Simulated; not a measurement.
{"material": "amorphous SiO₂/largely crystalline HfO₂ with an oxide layer of 50% Li and 50% Sc", "family": "dipole layers between amorphous silica and largely crystalline hafnia", "design": {"dopant": "Sc", "codopant": "Li", "share": 50}, "added_cations_1e14_per_cm2": {"Li": 3.63, "Sc": 3.63}, "method": "Learned potentials made this structure. NEP89 quenched the two films, and PET-MAD relaxed them, and then, with every mass set to 25 u, melted the middle of the stack at 5000 K, held it at 3200 K for 4.5 ps, cooled it to 1400 K in 9 ps and then to 100 K, and relaxed it. r²SCAN at 500 eV (PAW, Γ point, dipole correction) then relaxed it for up to 12 steps, towards 0.12 eV/Å. Atoms tagged 0 stayed where the potentials put them, and those tagged 2 moved as one body. The undoped stacks' and crystalline oxides' values were calculated beforehand in the DFT code, with the same PAW files. A threshold shift is the vacuum step of a blank, which is the same stack with a layer of HfO₂, less this stack's.", "check_against_measurements": "This method missed its check: for six elements, differences between mean shifts were 0.32 V off, where 0.25 was allowed and predicting no change gives 0.44. That supports a large change's direction, and not its size. The other quantities are unchecked. No measured shift was compared for Li. Measured with Sc alone, in other stacks: −0.05 V for a whole film of its oxide, with fixed charge taken out (Adachi et al., ECS Transactions 11(4), 157, 2007).", "limits": "There is no silicon channel, gate metal or fixed charge, and the layer was put at the interface by hand. The potentials have no explicit long-range electrostatics. PET-MAD's energies favour large dipoles more than r²SCAN's do, so it probably exaggerates differences between layers. The slab's free faces can set its gap. The melt's height is fixed by an assumed volume for each oxide, which the added thickness mostly repeats.", "note": "This is one small glass. Its step scatters from glass to glass by 0.6 to 1.2 V, depending on the layer, so only the mean of many is a prediction. A state's shares are as the DFT code divides it among the atoms, and another division would give other shares.", "zero_of_the_shifts": "The blank only adds HfO₂ to HfO₂, which should shift nothing, yet its vacuum step lies 0.26 ± 0.05 V from that of the stack with no layer, for an unknown cause. So the zero of these shifts is unsure by about that much, and those from the blank were mostly more negative than the measured ones.", "threshold_shift_of_all_cells_V": {"mean": -0.654, "standard_error": 0.082, "cells": 128, "mean_from_the_stack_with_no_layer": -0.389}, "r2SCAN": {"vacuum_step_hafnia_less_silica_eV": -0.049, "slab_gap_eV": 3.89, "highest_filled_state_shares": {"O": 0.95, "Si": 0.0, "Hf": 0.05, "Sc": 0.0, "Li": 0.0}, "lowest_empty_state_shares": {"O": 0.22, "Si": 0.01, "Hf": 0.05, "Sc": 0.72, "Li": 0.01}, "threshold_shift_V": -1.559, "largest_force_left_eV_per_angstrom": 0.114, "dopants": {"Li": {"effective_coordination_number": 3.17, "oxygen_bond_angstrom": 1.967, "share_of_its_oxygens_on_Si": 0.69, "share_of_its_oxygens_on_Hf": 0.46}, "Sc": {"effective_coordination_number": 4.22, "oxygen_bond_angstrom": 2.03, "share_of_its_oxygens_on_Si": 0.67, "share_of_its_oxygens_on_Hf": 0.47}}, "Si_O_Si_bridges": 41, "oxygens_on_one_Si": 14, "O_O_bonds": 0}, "structure_from_the_learned_potentials": {"cell_angstrom": [10.5, 10.5, 28.0], "elements": "O O O Si O Si O Si O O O Si Si O Si O Si O O Si O O O Si Si O O O Si Si O Si O Si O Si O Si O Si O O Si O Si O O O O Si O O O O O O O O O O Si O Si O Si O O O O O Si O Hf Hf O Hf O O O O O O Hf O Hf Hf O Hf O Hf O O O O O Hf Hf Hf O O Hf O Hf O O O O Hf Hf O O O Hf O O O Hf O O Hf O O O Hf O O O O O O Hf O Hf O O O Hf O O Hf O O Hf O O O Sc Li Li O Sc O Li O Sc O Li Sc O O", "tags": "1110100110100011111010010000001110010101011001001011010100111100100011102221121221221211112211121112121211212121221211222122212121112122121212211111111111111111", "positions_angstrom": [[2.604, 5.725, 9.941], [5.02, 1.618, 12.389], [4.544, 0.774, 9.92], [3.048, 6.274, 8.503], [5.84, 5.882, 10.094], [3.704, 4.766, 6.038], [3.866, 1.414, 7.548], [2.123, 9.131, 11.826], [8.6, 8.05, 11.374], [5.513, 8.206, 5.423], [6.768, 4.36, 12.252], [8.765, 9.824, 6.356], [5.03, 0.634, 8.365], [2.208, 0.648, 5.599], [1.867, 6.289, 11.236], [5.613, 8.658, 12.99], [5.69, 7.27, 9.119], [7.083, 8.002, 15.839], [8.919, 1.787, 9.754], [8.962, 6.721, 6.547], [1.811, 4.993, 12.22], [8.94, 5.704, 7.827], [10.147, 10.12, 5.511], [1.956, 3.36, 11.946], [7.987, 1.631, 8.342], [7.657, 6.452, 5.576], [0.04, 3.918, 8.984], [5.44, 9.821, 7.474], [5.764, 9.775, 5.867], [8.961, 4.293, 8.623], [2.626, 7.574, 11.922], [7.679, 9.517, 15.422], [0.876, 1.232, 9.298], [3.611, 1.467, 5.948], [2.461, 5.691, 5.435], [7.239, 4.313, 13.831], [8.666, 0.412, 7.546], [9.766, 2.816, 15.137], [1.766, 6.825, 7.682], [0.958, 10.121, 9.194], [6.324, 6.992, 7.62], [8.014, 4.435, 9.933], [4.594, 2.106, 10.906], [6.371, 1.542, 8.415], [6.106, 6.777, 6.015], [0.499, 9.04, 12.243], [8.414, 3.063, 7.693], [5.112, 5.533, 5.612], [2.108, 9.604, 10.254], [1.471, 6.856, 6.073], [6.344, 8.476, 9.862], [10.144, 9.269, 9.744], [4.819, 0.511, 5.271], [2.325, 2.759, 13.395], [8.879, 8.308, 6.952], [5.602, 3.232, 10.292], [3.632, 4.993, 7.658], [3.628, 3.132, 5.625], [0.391, 6.852, 10.831], [0.523, 2.813, 11.341], [10.121, 8.263, 11.06], [2.791, 10.134, 12.89], [1.202, 9.896, 6.018], [1.726, 8.403, 5.538], [6.538, 4.505, 10.632], [1.096, 9.805, 7.622], [4.09, 7.516, 8.701], [7.354, 10.024, 5.539], [8.491, 3.232, 14.187], [3.136, 2.874, 10.946], [10.46, 2.451, 9.849], [10.402, 6.494, 5.805], [4.097, 9.45, 22.295], [9.354, 9.445, 22.307], [5.244, 0.697, 22.729], [2.951, 9.46, 18.511], [1.725, 4.21, 19.037], [0.318, 2.445, 20.91], [4.604, 6.024, 17.017], [5.57, 5.949, 20.91], [5.24, 4.199, 22.724], [1.677, 7.701, 18.974], [4.093, 5.946, 22.294], [8.1, 2.445, 20.724], [5.217, 0.776, 16.71], [1.435, 0.697, 21.192], [6.904, 4.202, 18.995], [0.494, 7.586, 17.252], [1.312, 9.508, 16.985], [8.286, 5.868, 18.636], [0.321, 9.446, 20.912], [8.095, 5.948, 20.723], [4.137, 0.706, 18.485], [9.382, 7.929, 18.403], [4.245, 4.196, 18.754], [1.43, 7.695, 21.188], [5.659, 4.166, 17.152], [3.068, 2.475, 18.534], [6.924, 7.621, 18.986], [2.804, 0.701, 22.667], [0.278, 0.754, 17.256], [10.497, 7.691, 22.722], [3.173, 5.945, 18.575], [5.24, 7.697, 22.725], [7.224, 5.647, 16.928], [4.144, 9.23, 16.824], [8.058, 0.697, 22.685], [5.55, 7.833, 17.387], [4.095, 2.446, 22.297], [8.378, 8.99, 14.02], [2.843, 5.943, 20.705], [9.713, 5.864, 17.149], [1.431, 4.195, 21.19], [2.849, 9.458, 20.707], [4.229, 2.68, 16.797], [5.575, 9.45, 20.915], [8.101, 2.413, 18.585], [0.154, 1.406, 14.922], [2.8, 4.198, 22.663], [9.352, 2.442, 22.306], [0.315, 5.944, 20.906], [8.882, 9.972, 16.476], [8.055, 7.697, 22.68], [6.685, 4.197, 21.206], [10.497, 4.194, 22.724], [6.684, 2.303, 17.129], [2.848, 2.444, 20.706], [9.447, 4.082, 18.848], [2.801, 7.699, 22.657], [7.024, 0.786, 19.226], [8.103, 9.595, 18.595], [1.741, 5.884, 17.046], [9.349, 5.943, 22.306], [4.172, 7.751, 18.906], [8.054, 4.196, 22.68], [8.104, 9.454, 20.724], [0.418, 4.195, 17.449], [0.001, 0.694, 22.727], [9.449, 0.732, 18.695], [6.69, 0.698, 21.209], [1.512, 2.397, 17.155], [5.574, 2.447, 20.916], [6.685, 7.698, 21.207], [10.457, 7.394, 15.274], [9.408, 2.547, 16.76], [6.494, 0.095, 15.034], [8.543, 6.602, 15.585], [10.21, 8.791, 14.065], [8.026, 8.932, 9.688], [6.483, 9.734, 17.453], [7.253, 7.776, 12.821], [1.634, 0.648, 18.985], [1.054, 5.74, 14.871], [7.826, 5.87, 13.905], [2.141, 1.083, 14.278], [3.96, 0.86, 15.003], [4.625, 2.824, 14.089], [5.015, 10.404, 13.475], [6.014, 4.008, 14.845], [0.217, 4.122, 15.288]]}, "structure_after_r2SCAN": {"cell_angstrom": [10.5, 10.5, 28.0], "elements": "O O O Si O Si O Si O O O Si Si O Si O Si O O Si O O O Si Si O O O Si Si O Si O Si O Si O Si O Si O O Si O Si O O O O Si O O O O O O O O O O Si O Si O Si O O O O O Si O Hf Hf O Hf O O O O O O Hf O Hf Hf O Hf O Hf O O O O O Hf Hf Hf O O Hf O Hf O O O O Hf Hf O O O Hf O O O Hf O O Hf O O O Hf O O O O O O Hf O Hf O O O Hf O O Hf O O Hf O O O Sc Li Li O Sc O Li O Sc O Li Sc O O", "tags": "1110100110100011111010010000001110010101011001001011010100111100100011102221121221221211112211121112121211212121221211222122212121112122121212211111111111111111", "positions_angstrom": [[2.671, 5.743, 9.955], [4.819, 1.815, 12.25], [4.472, 0.773, 9.884], [3.048, 6.274, 8.503], [5.768, 5.893, 10.017], [3.704, 4.766, 6.038], [3.866, 1.414, 7.548], [1.971, 9.137, 11.802], [8.548, 7.872, 11.097], [5.513, 8.206, 5.423], [6.433, 4.238, 12.026], [8.765, 9.824, 6.356], [5.03, 0.634, 8.365], [2.208, 0.648, 5.599], [1.821, 6.312, 11.178], [5.224, 8.88, 12.594], [5.656, 7.26, 9.102], [6.724, 8.286, 15.453], [8.882, 1.786, 9.751], [8.962, 6.721, 6.547], [1.663, 5.02, 12.135], [8.94, 5.704, 7.827], [10.147, 10.12, 5.511], [1.822, 3.394, 11.879], [7.987, 1.631, 8.342], [7.657, 6.452, 5.576], [0.04, 3.918, 8.984], [5.44, 9.821, 7.474], [5.764, 9.775, 5.867], [8.961, 4.293, 8.623], [2.499, 7.591, 11.942], [7.346, 9.737, 14.929], [0.838, 1.244, 9.273], [3.611, 1.467, 5.948], [2.461, 5.691, 5.435], [6.829, 4.495, 13.568], [8.666, 0.412, 7.546], [9.416, 3.045, 14.763], [1.766, 6.825, 7.682], [0.915, 10.132, 9.178], [6.324, 6.992, 7.62], [7.907, 4.409, 9.852], [4.41, 2.197, 10.754], [6.371, 1.542, 8.415], [6.106, 6.777, 6.015], [0.334, 9.008, 12.098], [8.414, 3.063, 7.693], [5.112, 5.533, 5.612], [2.047, 9.59, 10.223], [1.471, 6.856, 6.073], [6.331, 8.409, 9.954], [10.076, 9.281, 9.625], [4.819, 0.511, 5.271], [2.217, 2.81, 13.31], [8.879, 8.308, 6.952], [5.37, 3.28, 9.989], [3.632, 4.993, 7.658], [3.628, 3.132, 5.625], [0.406, 6.858, 10.604], [0.379, 2.804, 11.352], [10.05, 8.204, 10.887], [2.513, 10.224, 12.839], [1.202, 9.896, 6.018], [1.726, 8.403, 5.538], [6.383, 4.454, 10.448], [1.096, 9.805, 7.622], [4.09, 7.516, 8.701], [7.354, 10.024, 5.539], [8.082, 3.456, 13.927], [2.927, 2.916, 10.782], [10.416, 2.442, 9.844], [10.402, 6.494, 5.805], [3.657, 9.74, 21.842], [8.914, 9.736, 21.854], [4.804, 0.988, 22.276], [2.556, 9.711, 18.05], [1.303, 4.498, 18.582], [-0.122, 2.736, 20.457], [4.16, 6.282, 16.582], [5.13, 6.239, 20.456], [4.8, 4.49, 22.271], [1.254, 7.996, 18.502], [3.653, 6.237, 21.841], [7.66, 2.736, 20.271], [4.948, 1.078, 16.427], [0.995, 0.988, 20.739], [6.487, 4.498, 18.555], [0.063, 7.881, 16.787], [0.923, 9.816, 16.461], [7.872, 6.17, 18.191], [-0.119, 9.737, 20.458], [7.655, 6.239, 20.27], [3.706, 0.968, 18.067], [8.972, 8.211, 17.972], [3.817, 4.498, 18.36], [0.99, 7.986, 20.735], [5.246, 4.475, 16.758], [2.666, 2.765, 18.099], [6.514, 7.866, 18.557], [2.364, 0.992, 22.214], [-0.13, 1.022, 16.877], [10.057, 7.982, 22.269], [2.743, 6.232, 18.132], [4.8, 7.988, 22.272], [6.802, 5.956, 16.49], [3.716, 9.413, 16.389], [7.618, 0.988, 22.232], [5.139, 8.066, 16.95], [3.655, 2.737, 21.843], [7.95, 9.196, 13.501], [2.403, 6.234, 20.252], [9.302, 6.147, 16.705], [0.991, 4.486, 20.736], [2.409, 9.748, 20.254], [3.864, 2.971, 16.427], [5.135, 9.74, 20.462], [7.711, 2.707, 18.162], [-0.232, 1.634, 14.541], [2.36, 4.489, 22.21], [8.912, 2.733, 21.853], [-0.125, 6.234, 20.453], [8.5, 10.201, 16.025], [7.615, 7.988, 22.227], [6.245, 4.488, 20.753], [10.057, 4.484, 22.271], [6.343, 2.622, 16.678], [2.408, 2.735, 20.253], [9.038, 4.381, 18.42], [2.361, 7.99, 22.204], [6.564, 1.102, 18.748], [7.683, 9.854, 18.167], [1.315, 6.178, 16.579], [8.909, 6.234, 21.852], [3.768, 8.012, 18.494], [7.614, 4.487, 22.227], [7.664, 9.745, 20.271], [0.004, 4.481, 17.017], [-0.439, 0.985, 22.274], [9.006, 0.99, 18.279], [6.25, 0.989, 20.756], [1.143, 2.652, 16.701], [5.134, 2.738, 20.463], [6.245, 7.989, 20.754], [10.031, 7.653, 14.829], [9.064, 2.814, 16.388], [6.173, 0.343, 14.697], [8.119, 6.861, 15.107], [9.78, 9.082, 13.7], [8.052, 8.757, 9.418], [6.021, 9.951, 17.132], [6.808, 7.978, 12.171], [1.195, 0.905, 18.54], [0.718, 6.005, 14.571], [7.319, 6.08, 13.474], [1.828, 1.165, 14.225], [3.68, 1.078, 14.795], [4.175, 2.971, 13.98], [4.687, 10.588, 13.26], [5.578, 4.269, 14.555], [-0.147, 4.362, 14.866]]}, "run_times": ["melt and quench of 2 cells with the learned potential PET-MAD, 64 runs (160 atoms): 2,253 to 5,041 s each on 4 vCPUs (AMD EPYC, Intel Xeon).", "r²SCAN relaxation, 128 runs (160 atoms): 98 to 742 s each on 16 vCPUs (AMD EPYC, Intel Xeon).", "HSE06 single point, 4 runs (160 atoms): 437 to 565 s each on 16 vCPUs (AMD EPYC)."]}